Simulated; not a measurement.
{"formula": "C24H20BNa", "space_group": "I-42m", "property": "Raman spectrum", "method": {"name": "harmonic modes at Γ, from force constants by displacements in r²SCAN+rVV10, and Born charges and Raman tensors by perturbation theory in r²SCAN, with Placzek's formula for a powder's areas at 532 nm and 300 K, off resonance", "program": "The DFT code, with our own scripts for the modes, their symmetries and their areas", "known_error": "In our tests on 40 insulators, half of 110 measured Raman lines were met within 1.4%, and nine in ten within 7%; the line of largest area was the one that is measured strongest in 8 of 10 crystals (whose spectra we took from memory), and no efficiency was set against a measured one."}, "notes": ["Strongest means of largest area. Widths aren't calculated, and a narrow line may stand taller.", "Only a few kinds of bond are examined in naming a mode's motion, so it may also stretch others.", "Polar modes are given at their transverse frequencies, with only the Raman area that is scattered within about 15 cm⁻¹ of those. Their longitudinal and oblique waves scatter at other frequencies, and are left out of the lines, the total and the shares.", "Stability away from Γ wasn't calculated.", "The remaining notes are on the crystal's structure and ground state.", "The gap in r²SCAN+rVV10 is typically 20 to 30% too narrow, by our tests."], "caution": "Some of these results are doubtful; see the notes after them.", "structure": {"cell": {"a": 11.332, "c": 7.126}, "sites": [["Na", "2a", 0, 0, 0], ["B", "2b", 0, 0, 0.5], ["C", "8i", 0.0804, 0.0804, 0.3584], ["C", "8i", 0.2149, 0.2149, 0.0976], ["C", "16j", 0.0402, 0.1891, 0.2876], ["C", "16j", 0.1063, 0.2557, 0.1613], ["H", "8i", 0.2337, 0.2337, 0.499], ["H", "16j", 0.0445, 0.2231, 0.6661], ["H", "16j", 0.0732, 0.3401, 0.1123]], "relaxed_in": "r²SCAN+rVV10", "starting_structure": "a measured one from the Crystallography Open Database"}, "values": {"lines_allowed_by_symmetry": 86, "strongest_line_cm-1": 79, "strongest_line_percent_of_area": 17, "strongest_line_efficiency_1e-9_per_cm_per_sr": 220, "total_efficiency_1e-9_per_cm_per_sr": 1300, "lines": [{"frequency_cm-1": 65, "symmetry": "E", "area_percent_of_strongest": 3, "kinetic_energy_and_motion": "Na 83%"}, {"frequency_cm-1": 71, "symmetry": "E", "area_percent_of_strongest": 16, "kinetic_energy_and_motion": "C 85%; turns C₂₄H₂₀B groups"}, {"frequency_cm-1": 79, "symmetry": "B2", "area_percent_of_strongest": 100, "kinetic_energy_and_motion": "C 84%; bends C₂₄H₂₀B groups"}, {"frequency_cm-1": 80, "symmetry": "B1", "area_percent_of_strongest": 5, "kinetic_energy_and_motion": "C 87%; bends C₂₄H₂₀B groups"}, {"frequency_cm-1": 90, "symmetry": "E", "area_percent_of_strongest": 50, "kinetic_energy_and_motion": "C 77%; bends C₂₄H₂₀B groups"}, {"frequency_cm-1": 123, "symmetry": "A1", "area_percent_of_strongest": 59, "kinetic_energy_and_motion": "C 89%; bends C₂₄H₂₀B groups"}, {"frequency_cm-1": 144, "symmetry": "B2", "area_percent_of_strongest": "<1", "kinetic_energy_and_motion": "Na 90%"}, {"frequency_cm-1": 164, "symmetry": "E", "area_percent_of_strongest": 9, "kinetic_energy_and_motion": "C 85%; bends C₂₄H₂₀B groups"}, {"frequency_cm-1": 173, "symmetry": "B1", "area_percent_of_strongest": 28, "kinetic_energy_and_motion": "C 81%, H 19%; bends C₂₄H₂₀B groups"}, {"frequency_cm-1": 219, "symmetry": "E", "area_percent_of_strongest": 5, "kinetic_energy_and_motion": "C 85%; bends C₂₄H₂₀B groups"}, {"frequency_cm-1": 246, "symmetry": "A1", "area_percent_of_strongest": 4, "kinetic_energy_and_motion": "C 92%; bends C₂₄H₂₀B groups"}, {"frequency_cm-1": 249, "symmetry": "B2", "area_percent_of_strongest": 3, "kinetic_energy_and_motion": "C 83%, H 15%; bends C₂₄H₂₀B groups"}, {"frequency_cm-1": 271, "symmetry": "E", "area_percent_of_strongest": 2, "kinetic_energy_and_motion": "C 88%; bends C₂₄H₂₀B groups"}, {"frequency_cm-1": 275, "symmetry": "A1", "area_percent_of_strongest": 17, "kinetic_energy_and_motion": "C 85%; bends C₂₄H₂₀B groups"}, {"frequency_cm-1": 311, "symmetry": "B1", "area_percent_of_strongest": "<1", "kinetic_energy_and_motion": "C 86%; bends C₂₄H₂₀B groups"}, {"frequency_cm-1": 417, "symmetry": "E", "area_percent_of_strongest": "<1", "kinetic_energy_and_motion": "C 72%, H 28%; bends C₂₄H₂₀B groups"}, {"frequency_cm-1": 432, "symmetry": "B1", "area_percent_of_strongest": "<1", "kinetic_energy_and_motion": "C 73%, H 27%; bends C₂₄H₂₀B groups"}, {"frequency_cm-1": 478, "symmetry": "E", "area_percent_of_strongest": 1, "kinetic_energy_and_motion": "C 77%, H 20%; bends C₂₄H₂₀B groups"}, {"frequency_cm-1": 493, "symmetry": "B2", "area_percent_of_strongest": "<1", "kinetic_energy_and_motion": "C 74%, H 18%; bends C₂₄H₂₀B groups"}, {"frequency_cm-1": 558, "symmetry": "A1", "area_percent_of_strongest": 4, "kinetic_energy_and_motion": "C 79%, H 21%; bends C₂₄H₂₀B groups"}, {"frequency_cm-1": 615, "symmetry": "B2", "area_percent_of_strongest": 10, "kinetic_energy_and_motion": "C 74%; bends C₂₄H₂₀B groups"}, {"frequency_cm-1": 626, "symmetry": "E", "area_percent_of_strongest": 2, "kinetic_energy_and_motion": "C 83%; bends C₂₄H₂₀B groups"}, {"frequency_cm-1": 636, "symmetry": "B1", "area_percent_of_strongest": 2, "kinetic_energy_and_motion": "C 92%; bends C₂₄H₂₀B groups"}, {"frequency_cm-1": 637, "symmetry": "E", "area_percent_of_strongest": "<1", "kinetic_energy_and_motion": "C 89%; bends C₂₄H₂₀B groups"}, {"frequency_cm-1": 683, "symmetry": "A1", "area_percent_of_strongest": 4, "kinetic_energy_and_motion": "C 91%"}, {"frequency_cm-1": 729, "symmetry": "E", "area_percent_of_strongest": "<1", "kinetic_energy_and_motion": "H 53%, C 47%; bends C₂₄H₂₀B groups"}, {"frequency_cm-1": 731, "symmetry": "B2", "area_percent_of_strongest": "<1", "kinetic_energy_and_motion": "H 68%, C 31%; bends C₂₄H₂₀B groups"}, {"frequency_cm-1": 746, "symmetry": "A1", "area_percent_of_strongest": "<1", "kinetic_energy_and_motion": "H 56%, C 44%; bends C₂₄H₂₀B groups"}, {"frequency_cm-1": 759, "symmetry": "E", "area_percent_of_strongest": "<1", "kinetic_energy_and_motion": "C 50%, H 46%; bends C₂₄H₂₀B groups"}, {"frequency_cm-1": 762, "symmetry": "B2", "area_percent_of_strongest": "<1", "kinetic_energy_and_motion": "C 71%, H 23%; bends C₂₄H₂₀B groups"}, {"frequency_cm-1": 803, "symmetry": "A1", "area_percent_of_strongest": 2, "kinetic_energy_and_motion": "C 56%, H 44%; bends C₂₄H₂₀B groups"}, {"frequency_cm-1": 865, "symmetry": "E", "area_percent_of_strongest": "<1", "kinetic_energy_and_motion": "B 53%, C 35%"}, {"frequency_cm-1": 876, "symmetry": "B2", "area_percent_of_strongest": 8, "kinetic_energy_and_motion": "C 38%, B 38%, H 24%"}, {"frequency_cm-1": 888, "symmetry": "E", "area_percent_of_strongest": 1, "kinetic_energy_and_motion": "H 80%, C 20%; bends C₂₄H₂₀B groups"}, {"frequency_cm-1": 894, "symmetry": "B1", "area_percent_of_strongest": "<1", "kinetic_energy_and_motion": "H 80%, C 20%; bends C₂₄H₂₀B groups"}, {"frequency_cm-1": 938, "symmetry": "E", "area_percent_of_strongest": "<1", "kinetic_energy_and_motion": "H 69%, C 28%; bends C₂₄H₂₀B groups"}, {"frequency_cm-1": 947, "symmetry": "B2", "area_percent_of_strongest": "<1", "kinetic_energy_and_motion": "H 59%, C 35%; bends C₂₄H₂₀B groups"}, {"frequency_cm-1": 949, "symmetry": "A1", "area_percent_of_strongest": "<1", "kinetic_energy_and_motion": "H 71%, C 29%; bends C₂₄H₂₀B groups"}, {"frequency_cm-1": 995, "symmetry": "E", "area_percent_of_strongest": "<1", "kinetic_energy_and_motion": "H 71%, C 29%; bends C₂₄H₂₀B groups"}, {"frequency_cm-1": 1005, "symmetry": "B1", "area_percent_of_strongest": "<1", "kinetic_energy_and_motion": "H 73%, C 27%; bends C₂₄H₂₀B groups"}, {"frequency_cm-1": 1009, "symmetry": "B2", "area_percent_of_strongest": "<1", "kinetic_energy_and_motion": "H 76%, C 24%; bends C₂₄H₂₀B groups"}, {"frequency_cm-1": 1013, "symmetry": "B2", "area_percent_of_strongest": 1, "kinetic_energy_and_motion": "C 88%; bends C₂₄H₂₀B groups"}, {"frequency_cm-1": 1015, "symmetry": "A1", "area_percent_of_strongest": 66, "kinetic_energy_and_motion": "C 77%, H 23%"}, {"frequency_cm-1": 1016, "symmetry": "E", "area_percent_of_strongest": 5, "kinetic_energy_and_motion": "C 85%; bends C₂₄H₂₀B groups"}, {"frequency_cm-1": 1019, "symmetry": "E", "area_percent_of_strongest": "<1", "kinetic_energy_and_motion": "H 73%, C 27%; bends C₂₄H₂₀B groups"}, {"frequency_cm-1": 1021, "symmetry": "A1", "area_percent_of_strongest": 4, "kinetic_energy_and_motion": "H 63%, C 37%; bends C₂₄H₂₀B groups"}, {"frequency_cm-1": 1049, "symmetry": "B2", "area_percent_of_strongest": "<1", "kinetic_energy_and_motion": "C 60%, H 39%"}, {"frequency_cm-1": 1051, "symmetry": "E", "area_percent_of_strongest": 1, "kinetic_energy_and_motion": "C 62%, H 37%"}, {"frequency_cm-1": 1056, "symmetry": "A1", "area_percent_of_strongest": 16, "kinetic_energy_and_motion": "C 63%, H 37%"}, {"frequency_cm-1": 1094, "symmetry": "E", "area_percent_of_strongest": "<1", "kinetic_energy_and_motion": "H 55%, C 45%; bends C₂₄H₂₀B groups"}, {"frequency_cm-1": 1094, "symmetry": "B1", "area_percent_of_strongest": "<1", "kinetic_energy_and_motion": "H 57%, C 43%; bends C₂₄H₂₀B groups"}, {"frequency_cm-1": 1127, "symmetry": "A1", "area_percent_of_strongest": 10, "kinetic_energy_and_motion": "C 74%, H 26%"}, {"frequency_cm-1": 1139, "symmetry": "E", "area_percent_of_strongest": 3, "kinetic_energy_and_motion": "C 62%, H 21%, B 17%"}, {"frequency_cm-1": 1170, "symmetry": "B2", "area_percent_of_strongest": "<1", "kinetic_energy_and_motion": "C 61%, B 22%, H 17%"}, {"frequency_cm-1": 1171, "symmetry": "B1", "area_percent_of_strongest": 2, "kinetic_energy_and_motion": "H 92%; bends C₂₄H₂₀B groups"}, {"frequency_cm-1": 1171, "symmetry": "E", "area_percent_of_strongest": "<1", "kinetic_energy_and_motion": "H 92%; bends C₂₄H₂₀B groups"}, {"frequency_cm-1": 1197, "symmetry": "E", "area_percent_of_strongest": 1, "kinetic_energy_and_motion": "H 86%; bends C₂₄H₂₀B groups"}, {"frequency_cm-1": 1198, "symmetry": "A1", "area_percent_of_strongest": 4, "kinetic_energy_and_motion": "H 85%; bends C₂₄H₂₀B groups"}, {"frequency_cm-1": 1200, "symmetry": "B2", "area_percent_of_strongest": 1, "kinetic_energy_and_motion": "H 86%; bends C₂₄H₂₀B groups"}, {"frequency_cm-1": 1313, "symmetry": "E", "area_percent_of_strongest": "<1", "kinetic_energy_and_motion": "C 67%, H 31%; stretches C–C antisymmetrically"}, {"frequency_cm-1": 1314, "symmetry": "B1", "area_percent_of_strongest": "<1", "kinetic_energy_and_motion": "C 68%, H 32%; stretches C–C antisymmetrically"}, {"frequency_cm-1": 1349, "symmetry": "B1", "area_percent_of_strongest": "<1", "kinetic_energy_and_motion": "C 55%, H 45%"}, {"frequency_cm-1": 1356, "symmetry": "E", "area_percent_of_strongest": "<1", "kinetic_energy_and_motion": "C 54%, H 46%"}, {"frequency_cm-1": 1450, "symmetry": "E", "area_percent_of_strongest": "<1", "kinetic_energy_and_motion": "C 57%, H 42%"}, {"frequency_cm-1": 1458, "symmetry": "B1", "area_percent_of_strongest": "<1", "kinetic_energy_and_motion": "C 58%, H 42%; stretches C–C"}, {"frequency_cm-1": 1500, "symmetry": "E", "area_percent_of_strongest": "<1", "kinetic_energy_and_motion": "C 54%, H 45%"}, {"frequency_cm-1": 1505, "symmetry": "A1", "area_percent_of_strongest": "<1", "kinetic_energy_and_motion": "C 55%, H 45%; stretches C–C"}, {"frequency_cm-1": 1505, "symmetry": "B2", "area_percent_of_strongest": "<1", "kinetic_energy_and_motion": "C 55%, H 45%"}, {"frequency_cm-1": 1591, "symmetry": "E", "area_percent_of_strongest": 1, "kinetic_energy_and_motion": "C 87%; stretches C–C"}, {"frequency_cm-1": 1593, "symmetry": "B1", "area_percent_of_strongest": "<1", "kinetic_energy_and_motion": "C 87%; stretches C–C"}, {"frequency_cm-1": 1608, "symmetry": "E", "area_percent_of_strongest": 7, "kinetic_energy_and_motion": "C 89%; stretches C–C"}, {"frequency_cm-1": 1611, "symmetry": "B2", "area_percent_of_strongest": 15, "kinetic_energy_and_motion": "C 89%; stretches C–C"}, {"frequency_cm-1": 1613, "symmetry": "A1", "area_percent_of_strongest": 4, "kinetic_energy_and_motion": "C 89%; stretches C–C"}, {"frequency_cm-1": 3136, "symmetry": "B2", "area_percent_of_strongest": 1, "kinetic_energy_and_motion": "H 92%; stretches C–H"}, {"frequency_cm-1": 3136, "symmetry": "E", "area_percent_of_strongest": 1, "kinetic_energy_and_motion": "H 92%; stretches C–H"}, {"frequency_cm-1": 3141, "symmetry": "A1", "area_percent_of_strongest": 3, "kinetic_energy_and_motion": "H 92%; stretches C–H"}, {"frequency_cm-1": 3143, "symmetry": "B1", "area_percent_of_strongest": 12, "kinetic_energy_and_motion": "H 92%; stretches C–H"}, {"frequency_cm-1": 3143, "symmetry": "E", "area_percent_of_strongest": 4, "kinetic_energy_and_motion": "H 92%; stretches C–H"}, {"frequency_cm-1": 3153, "symmetry": "B2", "area_percent_of_strongest": 13, "kinetic_energy_and_motion": "H 92%; stretches C–H"}, {"frequency_cm-1": 3153, "symmetry": "E", "area_percent_of_strongest": 1, "kinetic_energy_and_motion": "H 92%; stretches C–H"}, {"frequency_cm-1": 3157, "symmetry": "B1", "area_percent_of_strongest": "<1", "kinetic_energy_and_motion": "H 92%; stretches C–H"}, {"frequency_cm-1": 3158, "symmetry": "E", "area_percent_of_strongest": "<1", "kinetic_energy_and_motion": "H 92%; stretches C–H"}, {"frequency_cm-1": 3158, "symmetry": "A1", "area_percent_of_strongest": 37, "kinetic_energy_and_motion": "H 92%; stretches C–H"}, {"frequency_cm-1": 3194, "symmetry": "E", "area_percent_of_strongest": 16, "kinetic_energy_and_motion": "H 92%; stretches C–H"}, {"frequency_cm-1": 3195, "symmetry": "A1", "area_percent_of_strongest": 24, "kinetic_energy_and_motion": "H 92%; stretches C–H"}, {"frequency_cm-1": 3195, "symmetry": "B2", "area_percent_of_strongest": 4, "kinetic_energy_and_motion": "H 92%; stretches C–H"}], "optical_modes_by_where_symmetry_allows_them": {"Raman": "18A1 + 15B1", "Raman and infrared": "19B2 + 34E", "neither Raman nor infrared": "15A2"}, "mean_electronic_permittivity": 2.79}, "ground_state": {"method": "r²SCAN+rVV10", "program": "dft", "energy_above_hull_meV_per_atom": 142, "magnetic_order": "none"}, "notes_on_the_results": {"notes": ["The line at 1015 cm⁻¹ is 66% as strong as the strongest, so the calculation's error could make them change places.", "For the three strongest lines, the sites with at least 15% of the kinetic energy are: C4 (35%) and C2 (35%) in the B2 line at 79 cm⁻¹; C3 (46%) and C2 (27%) in the A1 line at 1015 cm⁻¹; C2 (42%) and C4 (41%) in the A1 line at 123 cm⁻¹. An element's sites are numbered in the structure's order.", "The lowest frequency is too near zero to tell whether the crystal would distort, since for such a vibration a real one under 60 cm⁻¹ can't be told from an imaginary one.", "An imaginary mode, A2 at 30i cm⁻¹, isn't Raman-active, and so isn't among the lines.", "The remaining notes are on the crystal's structure and ground state.", "Its volume ends 7% smaller than in the measured structure from which it began. The calculation leaves out thermal and zero-point expansion."]}, "run_times": {"this_property": ["r²SCAN+rVV10 finite-difference Γ-point phonons with their ground state (46 atoms, 24 k-points): 3.0 min on 16 vCPUs (AMD EPYC).", "r²SCAN DFPT permittivity and Born charges with their ground state (46 atoms, 24 k-points, further k-points of its own for the field's response): 15 s on 16 vCPUs (AMD EPYC).", "r²SCAN DFPT Raman tensors and χ⁽²⁾ with their ground state (46 atoms, 3×3×3 k-mesh, further k-points of its own for the field's response): 54 s on 16 vCPUs (AMD EPYC).", "Together these used 66 vCPU-minutes."]}}